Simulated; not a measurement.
{"formula": "Rb2NbI5Br", "space_group": "I4mm", "property": "relaxed structure and formation energy", "method": {"name": "r²SCAN+rVV10", "program": "our DFT code"}, "notes": ["A learned potential took the relaxation's first steps, and DFT finished it. No distortion of lower symmetry was looked for, except any that an order of spins or orbitals brings, so the crystal may be unstable against one.", "The values with spin–orbit coupling rest on a further run, with no atom moved and the spins started along c. All the others leave it out. In our tests on six compounds, our DFT code and VASP differed by 0.01 eV per atom on average in the coupling's effect on the formation energy.", "The hull is built from a list of measured and predicted phases of these elements, in the same method. Most of those were relaxed by a learned potential and then loosely by DFT, which in a few left the potential's cell as it was.", "In our tests the cohesive energies of 22 transition metals missed by 0.4 eV per atom on average, and a compound carries its elements' errors in proportion.", "A label such as I1 counts that element's sites, in the structure's order.", "The formation energy is relative to bcc Rb, bcc Nb, solid I₂ and solid Br₂.", "Our list of phases has no other structure of this formula, so none was compared.", "Its gap is called direct or indirect in the zone of the magnetic cell, which is twice as large as the crystal's primitive cell and folds its bands.", "Without a U, the gap in r²SCAN+rVV10 of a compound with moments on an open d shell can be several times too narrow.", "r²SCAN+rVV10 can choose the wrong magnetic order, or give one to a crystal that really has none."], "values": {"formation_energy_eV_per_atom": -1.171, "energy_above_hull_meV_per_atom": 4, "cohesive_energy_eV_per_atom": 3.08, "band_gap_eV": 0.47, "gap_is_direct": true, "least_direct_gap_eV": 0.47, "density_g_per_cm3": 4.57, "volume_Å3_per_atom": 39.47, "magnetic_order": "antiferromagnetic", "kind_of_order_is_decided_in_this_method": true, "net_moment_μB_per_formula_unit": 0.0, "formation_energy_with_spin_orbit_eV_per_atom": -1.159, "band_gap_with_spin_orbit_eV": 0.44, "dimensions_of_bonding": 3, "is_polar": true, "nearest_neighbours_Å": {"Nb–Br": 2.51, "Nb–I": 2.74, "Rb–I": 3.9}, "neighbours": {"Rb": "10 I (8 at 3.90 and 2 at 4.20 Å) and 2 Br at 4.19 Å [RbI₁₀Br₂ cuboctahedron]", "Nb": "1 Br at 2.51 Å and 5 I (1 at 2.74 and 4 at 2.84 Å) [NbBrI₅ octahedron]", "I1": "1 Nb at 2.74 Å and 4 Rb at 4.20 Å", "I2": "1 Nb at 2.84 Å and 4 Rb at 3.90 Å", "Br": "1 Nb at 2.51 Å and 4 Rb at 4.19 Å"}, "lowest_mixture_of_other_formulas": [{"formula": "Rb2NbI6", "space_group": "C2/m", "share_of_atoms": 0.833, "formation_energy_eV_per_atom": -1.103, "structure_is_by_analogy": true}, {"formula": "Rb2NbBr6", "space_group": "I4/mmm", "share_of_atoms": 0.167, "formation_energy_eV_per_atom": -1.533, "structure_is_by_analogy": true}], "energy_above_that_mixture_meV_per_atom": 4}, "structure": {"cell": {"a": 8.384, "c": 10.107}, "sites": [["Rb", "4b", 0, 0.5, 0], ["Nb", "2a", 0, 0, 0.246], ["I", "2a", 0, 0, 0.5166], ["I", "8c", 0.2396, 0.2396, 0.2501], ["Br", "2a", 0, 0, -0.0025]], "relaxed_in": "r²SCAN+rVV10", "before_relaxation": {"source": "a calculated one from the Alexandria database", "space_group": "I4mm", "cell": {"a": 8.33, "c": 11.074}, "sites": [["Rb", "4b", 0, 0.5, 0], ["Nb", "2a", 0, 0, 0.2467], ["I", "2a", 0, 0, 0.4995], ["I", "8c", 0.2408, 0.2408, 0.2496], ["Br", "2a", 0, 0, 0.0151]]}}, "notes_on_the_results": {"notes": ["Spin–orbit coupling changes the gap by at most a third, and on average narrows the direct gaps by under a third of the least one, so the bands are taken not to be inverted by it."], "on_the_method": {"known_error": "On compounds with a large volume per atom in our tests, it missed measured formation enthalpies by 0.06 eV per atom and volumes by 1.7% on average. Its competing phases and elements may have used any of our builds. Put on one zero, their energies agreed within 0.13 meV per atom in nine of ten, but about one magnetic run in fifty ended in another state."}}, "run_times": {"relaxation_and_ground_state": ["The learned potential PET-MAD, first guess at the structure, which DFT may not use (9 atoms): 13 s on 4 vCPUs (AMD EPYC).", "Our DFT code, r²SCAN+rVV10 single point, 9 runs: from 15 s (9 atoms, 45 k-points, light settings) to 51 s (9 atoms, 128 k-points, spin-polarised) on 4 vCPUs (Intel Xeon), summing to 4.4 min.", "Our DFT code, r²SCAN+rVV10 single point, 3 runs (18 atoms, 32 k-points, spin-polarised, light settings): 12 to 20 s each on 16 vCPUs (Intel Xeon), summing to 49 s.", "Our DFT code, r²SCAN+rVV10 relaxation, 7 runs (spin-polarised): from 7 s (9 atoms, 75 k-points, 2 steps) to 35 s (18 atoms, 64 k-points, 2 steps) on 16 vCPUs, summing to 2.3 min.", "Our DFT code, r²SCAN+rVV10 single point with band energies, 4 runs (18 atoms, spin-polarised): from 30 s (32 k-points, bands at 9 k-points) to 2.2 min (64 k-points, bands at 58 k-points) on 16 vCPUs (Intel Xeon), summing to 4.9 min.", "Our DFT code, r²SCAN+rVV10+SOC single point with band energies, 2 runs (18 atoms, 32 k-points): 67 s (with a search for the band edges over many further k-points) and 83 s (bands at 9 k-points) on 16 vCPUs (Intel Xeon).", "Together these used 3.1 vCPU-hours."]}}